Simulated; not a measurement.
{"series": "Sharp joins with Pd3Si-terminated Pd2Si(0001)", "what_changes": "the other conductor, and with it the match of the lattices", "about": "These values are gathered from the members' own records, and the series may have further members that aren't given here. A pair of members is compared in the methods that have both. The methods disagree on it if two put it in opposite orders, each by more than any stated margin, and it's otherwise too close to tell if one is within that margin. Signs are counted likewise. A percentage is null where the mean size is within the margin. Agreement between methods doesn't show that they're right.", "quantities": [{"quantity": "the specific resistance at 300 K, in fΩ m²", "methods_and_checks": [{"for": ["Cu(111)", "Ir(111)", "Mo(110)", "Rh(111)", "Ru(0001)", "W(110)"], "about": "Landauer transmission at zero bias between perfect leads, by plane-wave DFT, with every method on one structure. The value is 1/G − (1/G₁ + 1/G₂)/2, where G₁ and G₂ are the ballistic conductances of the two leads alone. This method missed its lab check. On sharp joins of 27 pairs of elemental metals, the main method differed from the resistances measured in cold, mostly sputtered multilayers by a factor of 1.8 on average, with 16 too high, and several off by over threefold. A magnet counted by a quarter of the sum of its two spins' resistances. Without the 4 pairs that mix most in those samples the mean factor was 1.6. Where two pairs' measurements differ by over 75%, it ordered them rightly 83% of the time. Through a layer of h-BN it was many orders of magnitude under the one measurement, whose transferred sheet may not have been in clean contact. We found no usable measurement for a conducting liner, a residue or a compound's join."}, {"for": ["Co(0001)"], "about": "Landauer transmission at zero bias between perfect leads, by plane-wave DFT, with every method on one structure. The value is 1/G − (1/G₁ + 1/G₂)/2, where G₁ and G₂ are the ballistic conductances of the two leads alone. In a magnet each spin's resistance is found alone, and the two are combined in parallel. This method missed its lab check. On sharp joins of 27 pairs of elemental metals, the main method differed from the resistances measured in cold, mostly sputtered multilayers by a factor of 1.8 on average, with 16 too high, and several off by over threefold. A magnet counted by a quarter of the sum of its two spins' resistances. Without the 4 pairs that mix most in those samples the mean factor was 1.6. Where two pairs' measurements differ by over 75%, it ordered them rightly 83% of the time. Through a layer of h-BN it was many orders of magnitude under the one measurement, whose transferred sheet may not have been in clean contact. We found no usable measurement for a conducting liner, a residue or a compound's join."}], "members": [{"member": "Cu(111)", "note": "7:1 cells of Cu:Pd2Si, with their closest rows 10° apart and strains of up to 1.7%. Other forms, in r²SCAN: 2 (0.01 J/m² higher).", "r²SCAN": 2.01, "PBEsol": 2.02, "LAK": 2.01}, {"member": "Co(0001)"}, {"member": "Ir(111)", "note": "16:3 cells of Ir:Pd2Si, with their closest rows 21° apart and strains of up to 1.5%. Other forms, in r²SCAN: 2.38 (0.03 J/m² higher).", "r²SCAN": 2.59, "PBEsol": 2.65, "LAK": 2.54, "PBEsol+SOC": 2.67}, {"member": "Mo(110)", "note": "21:4 cells of Mo:Pd2Si, with their closest rows 14° apart and strains of up to 1.6%. In r²SCAN, PBEsol and LAK: a crystal's potential in the slab strays from its bulk's by over 0.15 eV somewhere, so the slab may be too short.", "r²SCAN": 2.36, "PBEsol": 2.37, "LAK": 2.37}, {"member": "Rh(111)", "note": "16:3 cells of Rh:Pd2Si, with their closest rows 21° apart and strains of up to 2.1%. In r²SCAN, PBEsol and LAK: a crystal's potential in the slab strays from its bulk's by over 0.15 eV somewhere, so the slab may be too short. Other forms, in r²SCAN: 2.48 (0.02 J/m² higher).", "r²SCAN": 2.53, "PBEsol": 2.6, "LAK": 2.47}, {"member": "Ru(0001)", "note": "16:3 cells of Ru:Pd2Si, with their closest rows 21° apart and strains of up to 1.8%. In r²SCAN, PBEsol and LAK: a crystal's potential in the slab strays from its bulk's by over 0.15 eV somewhere, so the slab may be too short. Other forms, in r²SCAN: 2.44 (0.03 J/m² higher).", "r²SCAN": 2.42, "PBEsol": 2.49, "LAK": 2.36}, {"member": "W(110)", "note": "21:4 cells of W:Pd2Si, with their closest rows 14° apart and strains of up to 1.9%. In r²SCAN, PBEsol, LAK and PBEsol+SOC: a crystal's potential in the slab strays from its bulk's by over 0.15 eV somewhere, so the slab may be too short. Other forms, in r²SCAN: 3.56 (0.02 J/m² higher).", "r²SCAN": 3.22, "PBEsol": 3.06, "LAK": 3.48, "PBEsol+SOC": 3.32}]}, {"quantity": "the work of adhesion (the least, where several interfaces were parted), in J/m²", "methods_and_checks": ["Plane-wave DFT, at 0 K, with the other methods as single points. Works of adhesion missed our lab check, on 12 similar pairs, nearly all with Cu. Clean cells at 0 K differed from the measurements, most of which were made hot, by 99% of their size on average (10 too high)."], "members": [{"member": "Cu(111)", "note": "7:1 cells of Cu:Pd2Si, with their closest rows 10° apart and strains of up to 1.7%.", "r²SCAN": 2.41, "PBEsol": 2.61, "RPBE": 1.68}, {"member": "Co(0001)"}, {"member": "Ir(111)", "note": "16:3 cells of Ir:Pd2Si, with their closest rows 21° apart and strains of up to 1.5%.", "r²SCAN": 3.18, "PBEsol": 3.45, "RPBE": 2.47}, {"member": "Mo(110)", "note": "21:4 cells of Mo:Pd2Si, with their closest rows 14° apart and strains of up to 1.6%.", "r²SCAN": 3.49, "PBEsol": 3.78, "RPBE": 2.84}, {"member": "Rh(111)", "note": "16:3 cells of Rh:Pd2Si, with their closest rows 21° apart and strains of up to 2.1%.", "r²SCAN": 3.11, "PBEsol": 3.43, "RPBE": 2.42}, {"member": "Ru(0001)", "note": "16:3 cells of Ru:Pd2Si, with their closest rows 21° apart and strains of up to 1.8%.", "r²SCAN": 3.26, "PBEsol": 3.58, "RPBE": 2.58}, {"member": "W(110)", "note": "21:4 cells of W:Pd2Si, with their closest rows 14° apart and strains of up to 1.9%.", "r²SCAN": 3.67, "PBEsol": 3.94, "RPBE": 3.02}]}]}